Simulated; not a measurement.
{"material": "amorphous SiO₂/largely crystalline HfO₂ with an oxide layer of 50% B and 50% P", "family": "dipole layers between amorphous silica and largely crystalline hafnia", "design": {"dopant": "P", "codopant": "B", "share": 50}, "added_cations_1e14_per_cm2": {"B": 3.63, "P": 3.63}, "method": "Learned potentials made this structure. NEP89 quenched the two films, and PET-MAD relaxed them, and then, with every mass set to 25 u, melted the middle of the stack at 5000 K, held it at 3200 K for 4.5 ps, cooled it to 1400 K in 9 ps and then to 100 K, and relaxed it. r²SCAN at 500 eV (PAW, Γ point, dipole correction) then relaxed it for up to 12 steps, towards 0.12 eV/Å. Atoms tagged 0 stayed where the potentials put them, and those tagged 2 moved as one body. The undoped stacks' and crystalline oxides' values were calculated beforehand in the DFT code, with the same PAW files. A threshold shift is the vacuum step of a blank, which is the same stack with a layer of HfO₂, less this stack's. In trials with P alone, no chain of bonds joined the silica to the hafnia in 3 of 16 cells. The shift of such a cell is that of two separate faces with the oxide between them, and not of a bonded gate stack.", "check_against_measurements": "This method missed its check: for six elements, differences between mean shifts were 0.32 V off, where 0.25 was allowed and predicting no change gives 0.44. That supports a large change's direction, and not its size. The other quantities are unchecked. No measured shift was compared for B. No measured shift was compared for P.", "limits": "There is no silicon channel, gate metal or fixed charge, and the layer was put at the interface by hand. The potentials have no explicit long-range electrostatics. PET-MAD's energies favour large dipoles more than r²SCAN's do, so it probably exaggerates differences between layers. The slab's free faces can set its gap. The melt's height is fixed by an assumed volume for each oxide, which the added thickness mostly repeats.", "note": "This is one small glass. Its step scatters from glass to glass by 0.6 to 1.2 V, depending on the layer, so only the mean of many is a prediction. A state's shares are as the DFT code divides it among the atoms, and another division would give other shares.", "zero_of_the_shifts": "The blank only adds HfO₂ to HfO₂, which should shift nothing, yet its vacuum step lies 0.26 ± 0.05 V from that of the stack with no layer, for an unknown cause. So the zero of these shifts is unsure by about that much, and those from the blank were mostly more negative than the measured ones.", "threshold_shift_of_all_cells_V": {"mean": -0.343, "standard_error": 0.113, "cells": 126, "mean_from_the_stack_with_no_layer": -0.078}, "r2SCAN": {"vacuum_step_hafnia_less_silica_eV": -1.815, "slab_gap_eV": 4.26, "highest_filled_state_shares": {"O": 0.96, "Si": 0.03, "Hf": 0.01, "B": 0.0, "P": 0.0}, "lowest_empty_state_shares": {"O": 0.39, "Si": 0.0, "Hf": 0.6, "B": 0.0, "P": 0.0}, "threshold_shift_V": 0.207, "largest_force_left_eV_per_angstrom": 0.111, "dopants": {"B": {"effective_coordination_number": 2.65, "oxygen_bond_angstrom": 1.34, "share_of_its_oxygens_on_Si": 0.09, "share_of_its_oxygens_on_Hf": 0.82}, "P": {"effective_coordination_number": 3.92, "oxygen_bond_angstrom": 1.536, "share_of_its_oxygens_on_Si": 0.07, "share_of_its_oxygens_on_Hf": 0.8}}, "Si_O_Si_bridges": 46, "oxygens_on_one_Si": 4, "O_O_bonds": 0}, "structure_from_the_learned_potentials": {"cell_angstrom": [10.5, 10.5, 30.0], "elements": "O O O Si O Si O Si O O O Si Si O Si O Si O O Si O O O Si Si O O O Si Si O Si O Si O Si O Si O Si O O Si O Si O O O O Si O O O O O O O O O O Si O Si O Si O O O O O Si O Hf Hf O Hf O O O O O O Hf O Hf Hf O Hf O Hf O O O O O Hf Hf Hf O O Hf O Hf O O O O Hf Hf O O O Hf O O O Hf O O Hf O O O Hf O O O O O O Hf O Hf O O O Hf O O Hf O O Hf O B O O O O B P O O P B B O O O O O P O O O O P O", "tags": "111010011010001111101001000000111001010101100100101101010011110010001110222112122122121111221112111212121121212122121122212221212111212212121221111111111111111111111111", "positions_angstrom": [[2.618, 5.912, 10.228], [3.779, 1.294, 11.947], [4.758, 0.056, 10.015], [3.048, 6.274, 8.712], [5.662, 5.769, 10.049], [3.704, 4.766, 6.247], [3.866, 1.414, 7.758], [3.604, 10.443, 11.118], [9.768, 0.68, 12.539], [5.513, 8.206, 5.632], [6.762, 5.088, 12.29], [8.765, 9.824, 6.565], [5.03, 0.634, 8.574], [2.208, 0.648, 5.808], [0.497, 1.719, 12.846], [6.323, 8.311, 10.114], [5.625, 7.181, 9.236], [8.017, 9.782, 11.381], [8.564, 1.524, 10.103], [8.962, 6.721, 6.756], [3.796, 9.17, 12.117], [8.94, 5.704, 8.036], [10.147, 10.12, 5.721], [4.745, 8.123, 12.858], [7.987, 1.631, 8.552], [7.657, 6.452, 5.786], [0.04, 3.918, 9.193], [5.44, 9.821, 7.683], [5.764, 9.775, 6.076], [8.961, 4.293, 8.832], [0.29, 2.226, 16.972], [7.27, 8.393, 11.419], [0.999, 1.555, 8.828], [3.611, 1.467, 6.157], [2.461, 5.691, 5.644], [5.327, 5.408, 11.594], [8.666, 0.412, 7.755], [0.295, 4.559, 13.264], [1.766, 6.825, 7.891], [1.039, 10.498, 9.268], [6.324, 6.992, 7.83], [8.226, 4.591, 10.234], [2.7, 4.573, 11.13], [6.371, 1.542, 8.624], [6.106, 6.777, 6.224], [9.499, 5.12, 12.472], [8.414, 3.063, 7.902], [5.112, 5.533, 5.821], [2.255, 10.206, 10.281], [1.471, 6.856, 6.282], [8.22, 7.082, 11.395], [10.248, 10.044, 10.112], [4.819, 0.511, 5.48], [10.472, 3.028, 13.651], [8.879, 8.308, 7.161], [4.199, 4.265, 11.693], [3.632, 4.993, 7.868], [3.628, 3.132, 5.835], [4.553, 6.657, 12.257], [0.642, 2.252, 11.304], [9.183, 0.323, 11.05], [6.32, 8.458, 12.741], [1.202, 9.896, 6.227], [1.726, 8.403, 5.747], [8.21, 5.469, 11.597], [1.096, 9.805, 7.831], [4.09, 7.516, 8.911], [7.354, 10.024, 5.748], [1.637, 4.692, 12.35], [2.458, 3.399, 10.052], [0.99, 2.794, 9.835], [10.402, 6.494, 6.014], [4.053, 9.388, 24.086], [9.309, 9.383, 24.098], [5.199, 0.635, 24.52], [2.171, 9.485, 20.059], [1.483, 4.068, 20.946], [0.273, 2.383, 22.701], [6.336, 8.951, 15.538], [5.525, 5.887, 22.7], [5.195, 4.138, 24.515], [5.664, 2.681, 13.48], [4.049, 5.884, 24.085], [8.055, 2.383, 22.515], [6.613, 1.661, 17.435], [1.39, 0.635, 22.983], [9.663, 4.699, 16.631], [3.824, 1.639, 13.847], [4.343, 7.908, 14.454], [8.191, 5.961, 20.257], [0.276, 9.385, 22.702], [8.05, 5.886, 22.514], [9.307, 9.307, 18.875], [6.737, 9.236, 18.816], [6.134, 6.448, 15.479], [1.385, 7.634, 22.979], [5.43, 4.418, 18.979], [2.723, 2.396, 20.514], [6.807, 4.429, 20.712], [2.759, 0.64, 24.458], [7.909, 9.364, 20.344], [10.452, 7.629, 24.513], [2.57, 5.721, 20.305], [5.195, 7.635, 24.516], [6.834, 6.078, 18.458], [7.153, 0.628, 20.919], [8.013, 0.635, 24.476], [5.521, 7.744, 18.8], [4.05, 2.384, 24.087], [3.907, 3.96, 20.254], [2.798, 5.881, 22.496], [1.988, 7.621, 20.913], [1.386, 4.133, 22.98], [2.804, 9.396, 22.498], [6.799, 3.775, 17.443], [5.53, 9.388, 22.706], [7.696, 2.478, 20.243], [0.472, 5.364, 14.667], [2.756, 4.136, 24.454], [9.307, 2.38, 24.097], [0.27, 5.882, 22.697], [1.429, 5.401, 18.688], [8.01, 7.636, 24.471], [6.641, 4.136, 22.997], [10.452, 4.132, 24.515], [2.824, 1.863, 16.864], [2.803, 2.383, 22.497], [9.386, 6.698, 18.51], [2.756, 7.637, 24.448], [1.434, 0.642, 20.904], [7.558, 5.332, 16.392], [9.168, 4.165, 19.741], [9.304, 5.881, 24.096], [1.563, 2.608, 18.857], [8.009, 4.134, 24.471], [8.059, 9.393, 22.515], [0.094, 4.077, 18.316], [10.456, 0.632, 24.518], [6.849, 7.568, 20.755], [6.645, 0.636, 23.0], [5.913, 2.475, 19.352], [5.529, 2.385, 22.707], [6.64, 7.636, 22.998], [4.378, 6.254, 19.534], [6.506, 3.313, 14.161], [3.913, 4.14, 17.433], [1.565, 0.172, 18.143], [4.669, 7.724, 16.953], [5.071, 2.378, 16.088], [6.057, 10.33, 15.237], [3.762, 3.086, 16.353], [3.202, 3.41, 14.978], [8.282, 1.653, 18.595], [5.365, 7.758, 15.605], [9.927, 5.565, 15.522], [4.386, 0.017, 18.914], [4.018, 9.151, 19.195], [8.915, 6.421, 15.344], [4.922, 0.121, 14.536], [6.975, 0.671, 15.736], [7.342, 3.977, 14.842], [10.02, 7.967, 19.122], [9.54, 7.683, 20.634], [3.752, 0.787, 19.85], [0.972, 8.228, 18.823], [5.088, 0.401, 17.875], [1.47, 1.58, 17.653], [1.817, 1.205, 13.61]]}, "structure_after_r2SCAN": {"cell_angstrom": [10.5, 10.5, 30.0], "elements": "O O O Si O Si O Si O O O Si Si O Si O Si O O Si O O O Si Si O O O Si Si O Si O Si O Si O Si O Si O O Si O Si O O O O Si O O O O O O O O O O Si O Si O Si O O O O O Si O Hf Hf O Hf O O O O O O Hf O Hf Hf O Hf O Hf O O O O O Hf Hf Hf O O Hf O Hf O O O O Hf Hf O O O Hf O O O Hf O O Hf O O O Hf O O O O O O Hf O Hf O O O Hf O O Hf O O Hf O B O O O O B P O O P B B O O O O O P O O O O P O", "tags": "111010011010001111101001000000111001010101100100101101010011110010001110222112122122121111221112111212121121212122121122212221212111212212121221111111111111111111111111", "positions_angstrom": [[2.575, 5.931, 10.231], [3.698, 1.328, 11.981], [4.759, 0.119, 10.039], [3.048, 6.274, 8.712], [5.602, 5.745, 10.058], [3.704, 4.766, 6.247], [3.866, 1.414, 7.758], [3.579, 10.493, 11.112], [9.674, 0.667, 12.536], [5.513, 8.206, 5.632], [6.676, 5.017, 12.284], [8.765, 9.824, 6.565], [5.03, 0.634, 8.574], [2.208, 0.648, 5.808], [0.374, 1.723, 12.853], [6.266, 8.294, 10.14], [5.613, 7.158, 9.237], [7.993, 9.748, 11.332], [8.548, 1.522, 10.101], [8.962, 6.721, 6.756], [3.754, 9.192, 12.066], [8.94, 5.704, 8.036], [10.147, 10.12, 5.721], [4.692, 8.174, 12.841], [7.987, 1.631, 8.552], [7.657, 6.452, 5.786], [0.04, 3.918, 9.193], [5.44, 9.821, 7.683], [5.764, 9.775, 6.076], [8.961, 4.293, 8.832], [-0.362, 2.247, 17.043], [7.208, 8.392, 11.444], [0.983, 1.568, 8.843], [3.611, 1.467, 6.157], [2.461, 5.691, 5.644], [5.251, 5.402, 11.605], [8.666, 0.412, 7.755], [0.153, 4.568, 13.337], [1.766, 6.825, 7.891], [1.023, 10.507, 9.262], [6.324, 6.992, 7.83], [8.194, 4.589, 10.221], [2.585, 4.63, 11.19], [6.371, 1.542, 8.624], [6.106, 6.777, 6.224], [9.382, 5.098, 12.503], [8.414, 3.063, 7.902], [5.112, 5.533, 5.821], [2.247, 10.24, 10.263], [1.471, 6.856, 6.282], [8.111, 7.052, 11.447], [10.24, 10.047, 10.116], [4.819, 0.511, 5.48], [10.362, 3.02, 13.678], [8.879, 8.308, 7.161], [4.073, 4.322, 11.781], [3.632, 4.993, 7.868], [3.628, 3.132, 5.835], [4.556, 6.692, 12.277], [0.555, 2.257, 11.321], [9.144, 0.306, 11.032], [6.266, 8.533, 12.773], [1.202, 9.896, 6.227], [1.726, 8.403, 5.747], [8.118, 5.436, 11.6], [1.096, 9.805, 7.831], [4.09, 7.516, 8.911], [7.354, 10.024, 5.748], [1.498, 4.757, 12.407], [2.403, 3.418, 10.141], [0.957, 2.793, 9.864], [10.402, 6.494, 6.014], [3.342, 9.555, 24.149], [8.599, 9.55, 24.161], [4.488, 0.802, 24.583], [1.481, 9.65, 20.057], [0.782, 4.192, 20.983], [-0.438, 2.55, 22.764], [6.062, 9.107, 15.636], [4.814, 6.054, 22.764], [4.485, 4.305, 24.578], [5.42, 2.864, 13.628], [3.338, 6.052, 24.148], [7.344, 2.551, 22.578], [6.045, 1.851, 17.513], [0.68, 0.802, 23.046], [9.264, 4.815, 16.758], [3.628, 1.747, 13.865], [4.166, 8.031, 14.409], [7.46, 6.143, 20.305], [-0.435, 9.552, 22.766], [7.34, 6.054, 22.577], [8.763, 9.609, 19.12], [6.187, 9.326, 18.812], [5.822, 6.631, 15.656], [0.674, 7.801, 23.042], [4.74, 4.593, 18.973], [2.089, 2.557, 20.578], [6.102, 4.603, 20.799], [2.048, 0.807, 24.522], [7.218, 9.558, 20.415], [9.742, 7.797, 24.576], [1.881, 5.887, 20.349], [4.484, 7.803, 24.579], [6.142, 6.226, 18.587], [6.417, 0.801, 20.967], [7.303, 0.803, 24.539], [4.858, 7.92, 18.857], [3.339, 2.552, 24.151], [3.233, 4.143, 20.302], [2.087, 6.049, 22.559], [1.302, 7.798, 20.948], [0.676, 4.3, 23.044], [2.093, 9.563, 22.561], [6.204, 3.977, 17.488], [4.82, 9.555, 22.769], [6.992, 2.68, 20.34], [0.154, 5.333, 14.78], [2.045, 4.304, 24.517], [8.596, 2.548, 24.161], [-0.44, 6.049, 22.761], [0.724, 5.523, 18.768], [7.299, 7.803, 24.534], [5.93, 4.303, 23.06], [9.741, 4.299, 24.578], [2.177, 1.972, 16.811], [2.092, 2.55, 22.56], [8.529, 7.047, 18.425], [2.045, 7.804, 24.511], [0.757, 0.793, 20.946], [7.212, 5.539, 16.6], [8.476, 4.408, 19.786], [8.594, 6.048, 24.16], [1.016, 2.699, 18.859], [7.298, 4.302, 24.534], [7.348, 9.56, 22.578], [-0.513, 4.104, 18.472], [9.746, 0.8, 24.581], [6.121, 7.766, 20.838], [5.934, 0.804, 23.063], [5.257, 2.673, 19.383], [4.819, 2.553, 22.77], [5.929, 7.804, 23.061], [3.635, 6.419, 19.471], [6.254, 3.524, 14.286], [3.292, 4.203, 17.432], [1.009, 0.267, 18.169], [4.22, 7.985, 16.925], [4.475, 2.41, 16.134], [5.776, 10.471, 15.312], [3.17, 3.161, 16.332], [2.731, 3.522, 14.935], [7.687, 1.897, 18.723], [5.057, 7.942, 15.659], [9.56, 5.593, 15.558], [3.778, 0.194, 18.998], [3.388, 9.329, 19.272], [8.563, 6.452, 15.351], [4.694, 0.218, 14.533], [6.6, 0.862, 15.886], [7.039, 4.174, 15.029], [9.315, 8.163, 19.152], [8.863, 7.754, 20.646], [3.116, 0.972, 19.91], [0.274, 8.324, 18.832], [4.542, 0.555, 17.997], [0.875, 1.668, 17.656], [1.681, 1.19, 13.62]]}, "run_times": ["melt and quench of 2 cells with the learned potential PET-MAD, 64 runs (168 atoms): 2,124 to 6,098 s each on 4 vCPUs (AMD EPYC, Intel Xeon).", "r²SCAN relaxation, 128 runs (168 atoms): 118 to 1,279 s each on 16 vCPUs (AMD EPYC, Intel Xeon).", "HSE06 single point, 4 runs (168 atoms): 417 to 1,063 s each on 16 vCPUs (AMD EPYC, Intel Xeon)."]}